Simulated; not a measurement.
{"formula": "NiCu5Al2", "space_group": "P4/mmm", "property": "optical response and colour of a metal", "method": {"name": "r²SCAN", "program": "dft", "known_error": "In our tests on 21 metals, its reflectance near 633 nm missed the measured one by 4 percentage points in the median, but by 19 to 28 in copper, TiN and AuAl₂, and in an earlier test by 38 in VN."}, "notes": ["The spectrum is that of independent particles, without local fields or spin–orbit coupling. The free electrons' damping isn't calculated, but taken as 0.1 eV. The transitions between bands are smeared by 0.1 eV, and their lifetimes, which would smooth peaks and dips, are left out.", "A reflectance is a flat surface's at normal incidence, and the colour is that of its mirror reflection in daylight. They and ε are means over polarisations. The film is free-standing and has that mean ε, and the sunlight is AM1.5G. The sphere is far smaller than the wavelength, and a value for a range is a mean over photon energy. The dip is the lowest clear local minimum from 390 to 750 nm, and its place is only rough.", "r²SCAN puts the filled d bands of Cu too high, so any transitions from them begin too low, in a true metal by some tenths of an eV.", "The lowest plasmon is taken as the first energy at which ε₁ rises through zero with an ε₂ under 2, or under 5 if that zero is sharp. The strongest peak of energy loss can lie far higher. Over 8 eV ε₁ often grazes zero, so the plasmon can be many eV wide, and another zero could have counted. Its energy hasn't been tested against measurement."], "caution": "The crystal's structure or ground state is in some doubt; see the notes after the results.", "structure": {"cell": {"a": 3.554, "c": 7.503}, "sites": [["Ni", "1a", 0, 0, 0], ["Cu", "1d", 0.5, 0.5, 0.5], ["Cu", "4i", 0, 0.5, 0.2491], ["Al", "1b", 0, 0, 0.5], ["Al", "1c", 0.5, 0.5, 0]], "relaxed_in": "r²SCAN", "starting_structure": "a calculated one from the Open Quantum Materials Database"}, "values": {"unscreened_plasma_energy_of_free_electrons_eV": 7.23, "least_unscreened_plasma_energy_over_polarisations_eV": 6.82, "polarisation_of_plasmon_and_onset": "none, as they are those of the mean ε", "lowest_plasmon_eV": 17.48, "interband_onset_eV": null, "reflectance_percent": {"450 nm": 44, "550 nm": 66, "633 nm": 75, "650 nm": 75}, "permittivity_at_633_nm": {"ε1": -14, "ε2": 11}, "dip_in_reflectance": {"wavelength_nm": 470, "reflectance_percent": 43}, "interband_ε2": {"0.5 eV": 84, "0.75 eV": 27, "1 eV": 11, "1.25 eV": 11, "1.5 eV": 16, "2 eV": 9.5, "3 eV": 12, "5 eV": 8.3}, "plasmonic_quality_−ε1/ε2_at_633_nm": 1.3, "colour_CIELAB": {"L*": 84, "a*": 3, "b*": 20, "C*": 20}, "sunlight_absorbed_by_an_opaque_piece_percent": 27, "daylight_through_a_10_nm_film_percent": 41, "width_of_hyperbolic_range_eV": 0.0, "absorption_of_a_small_sphere_in_water_um2_per_um3": {"400 to 700 nm": 23, "700 to 1350 nm": 3.5}, "mean_interband_ε2_from_800_to_2500_nm": 23}, "ground_state": {"method": "r²SCAN", "program": "dft", "energy_above_hull_meV_per_atom": 41, "magnetic_order": "none"}, "notes_on_the_results": {"notes": ["The free electrons' plasma energy is 7.23 eV (7.4 across c and 6.8 along c). With the transitions between bands, the lowest plasmon lies at 17.48 eV, where the mean ε₁ rises through zero and ε₂, with the free electrons' part, is 0.88.", "Up to 8 eV, the mean ε₂ of the transitions between bands has local peaks of 16 at 1.6 eV, 12 at 3.0 eV and 8.3 at 5.0 eV. It is already over 1 at 0.3 eV, the lowest energy that is looked at, so no onset is given. A clear window, in which it stays under 1 just above the plasmon, is looked for only where the plasmon lies under 5 eV.", "At 633 nm, depending on the polarisation, it reflects 76% across c and 73% along c, a contrast of 3 points.", "Between 0.5 and 5 eV, a small sphere of it in water absorbs with its most prominent peak at 2.44 eV, where its cross-section for each volume is 37 μm² per μm³ and ε is −3.5 + 6.8i for the polarisation that absorbs most. By 5 eV that cross-section has risen further, to 60. The sphere's plasmon needs ε₁ near −3.5 and a small ε₂.", "From 4.53 eV to 5.01 eV, ε₁ is negative for one polarisation and positive for another. But to count as hyperbolic it has to be larger in size than ε₂ in both, and no such range is 0.05 eV wide. Within that stretch it comes nearest at 4.74 eV, where ε is −1.3 + 6.8i across c and 1.4 + 7.3i along c.", "The remaining notes are on the crystal's structure and ground state.", "The crystal's relaxation moved far from the starting structure."]}, "run_times": {"this_property": ["r²SCAN single point with independent-particle optics (8 atoms, 576 k-points, 99 bands, k·p interpolation between the k-points): 68 s on 4 vCPUs (Intel Xeon)."]}}